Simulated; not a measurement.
{"material": "amorphous Mg₀.₆Zr₀.₄O₁.₄ on Ge₇Sn", "family": "amorphous insulators on silicon, germanium and other cubic channels", "design": {"channel": "Ge7Sn", "host": "Mg", "guest": "Zr", "share": 0.4, "nitrogen": 0}, "what": "one periodic stack of amorphous Mg₀.₆Zr₀.₄O₁.₄ and Ge₇Sn(001), with two interfaces", "formula": "Mg36Sn12Zr24Ge76O100", "method": "A stack is periodic, with two abrupt interfaces on Ge₇Sn(001), and has no native oxide, interlayer, hydrogen or fixed charge. The insulator has just enough extra anions to take the electrons of the faces' cut bonds. The channel is an unstrained, ordered cell of eight atoms, and not a random alloy. The insulator was melted and quenched between the faces by the learned potential PET-MAD, with every mass set to 25 u, under restraints that keep the channel whole, its back bonds free of anions, the anions apart and the film unpolarised. Then r²SCAN relaxed it for up to about eight steps at one k-point, with the channel's inner planes held, and lined up the two sides by the potentials at their atoms. The insulator's edges are medians over 6 cells of the glass alone, which PET-MAD quenched and r²SCAN relaxed. They are from PBE0 with 1/ε∞ of exact exchange, in one snapshot of PET-MAD's zero-point and 300 K vibrations. The channel's edges are HSE06's at r²SCAN's lattice, with the valence edge raised as spin–orbit coupling raises r²SCAN's. The code is our DFT code, but for the channel's lattice and spin–orbit shift and the glass's ε∞, which are VASP's.", "check_against_measurements": {"summary": "This method failed its check, against internal photoemission from one group on 12 channels and photoemission from seven groups on silicon. Between channels, a change in the insulator's conduction edge over the channel's valence edge was 0.68 eV off (root mean square), where 0.5 was allowed and predicting no change gives 0.70. A change of insulator was 0.69 eV off for electrons, against 0.64, and 0.87 for holes, against 0.92. Without silica, both were about twice as far off as predicting no change. Against internal photoemission, the conduction edges of insulators other than silica lay 0.5 eV too low on silicon, on average, and 0.5 eV too high on germanium. Barriers for holes were 0.7 eV too high on average, and Al₂O₃'s and HfO₂'s on silicon 0.9 to 2.3 eV too high. Nine of the alloy channels weren't compared, SiGe among them. The channel's gap, which the barrier for electrons subtracts, is unchecked, as are the density, the permittivity and the bonds.", "properties": {}}, "caveats": ["The potential feels no long-range field, and it sets where the ions near the interface end up, and so the interface's dipole. Melting eight pairs again in r²SCAN moved their mean barriers by up to 0.7 eV, and the standard errors leave that out.", "A stack has a gap if r²SCAN gives it over 0.3 eV at its one k-point. The others are averaged in, and the mean is unsound if they are the majority.", "By our own rule, a cell is partly crystallised if its cations' strongest Bragg peak is over half a perfect crystal's. Glassy ones have 0.15 to 0.4 of it, and some lie between.", "The hybrid's gaps of these glasses can miss those of real films by about 2 eV either way. Silica's is 9.9 eV against a measured 8.9 (Afanas'ev and Stesmans, 2000)."], "caution": "Some of these results are doubtful; see the notes after them.", "this_stack": {"electron_barrier_ev": 3.288, "hole_barrier_ev": 2.711, "r2scan_gap_at_one_k_point_ev": 0.609}, "mean_of_all_stacks": {"electron_barrier_ev": 2.922, "hole_barrier_ev": 3.078, "percent_with_a_gap": 100.0}, "partly_crystallised": false, "strongest_bragg_peak_of_the_cations": 0.191, "mean_atom_of_the_channel_faces": {"bonds_to_insulator_anions": 1.938, "bonds_to_insulator_cations": 0.062, "bonds_along_the_face": 0.125, "share_with_under_four_bonds": 0.0}, "largest_force_left_ev_angstrom": 0.07, "quench_ps": 14.1, "structure_from_learned_potential": {"lattice_angstrom": [[11.592, 0.0, 0.0], [0.0, 11.592, 0.0], [0.0, 0.0, 32.378]], "sites_fractional": [["Ge", 0.995, 0.9727, 0.4568], ["Ge", 0.2598, 0.2924, 0.4539], ["Ge", 0.0316, 0.5214, 0.4536], ["Ge", 0.2215, 0.737, 0.4467], ["Ge", 0.5338, 0.0294, 0.4508], ["Ge", 0.7291, 0.256, 0.4507], ["Ge", 0.4889, 0.4828, 0.447], ["Ge", 0.7696, 0.7891, 0.4528], ["Ge", 0.1312, 0.3898, 0.4036], ["Sn", 0.363, 0.126, 0.4103], ["Ge", 0.1121, 0.8696, 0.4032], ["Sn", 0.3805, 0.6364, 0.4038], ["Ge", 0.6186, 0.3725, 0.4013], ["Sn", 0.8844, 0.1292, 0.4116], ["Ge", 0.6401, 0.8957, 0.4036], ["Sn", 0.8684, 0.6234, 0.4095], ["Ge", 0.0075, 0.2575, 0.3613], ["Ge", 0.2421, 0.9934, 0.3607], ["Ge", 0.9945, 0.747, 0.3584], ["Ge", 0.2534, 0.5041, 0.3572], ["Ge", 0.4949, 0.2466, 0.359], ["Ge", 0.7604, 0.0101, 0.358], ["Ge", 0.5143, 0.765, 0.3597], ["Ge", 0.745, 0.4959, 0.3593], ["Ge", 0.125, 0.125, 0.3148], ["Ge", 0.375, 0.375, 0.3148], ["Ge", 0.125, 0.625, 0.3148], ["Ge", 0.375, 0.875, 0.3148], ["Ge", 0.625, 0.125, 0.3148], ["Ge", 0.875, 0.375, 0.3148], ["Ge", 0.625, 0.625, 0.3148], ["Ge", 0.875, 0.875, 0.3148], ["Ge", 0.0041, 0.9959, 0.2715], ["Ge", 0.2459, 0.2541, 0.2715], ["Ge", 0.0041, 0.4959, 0.2715], ["Ge", 0.2459, 0.7541, 0.2715], ["Ge", 0.5041, 0.9959, 0.2715], ["Ge", 0.7459, 0.2541, 0.2715], ["Ge", 0.5041, 0.4959, 0.2715], ["Ge", 0.7459, 0.7541, 0.2715], ["Ge", 0.125, 0.375, 0.2252], ["Sn", 0.375, 0.125, 0.2252], ["Ge", 0.125, 0.875, 0.2252], ["Sn", 0.375, 0.625, 0.2252], ["Ge", 0.625, 0.375, 0.2252], ["Sn", 0.875, 0.125, 0.2252], ["Ge", 0.625, 0.875, 0.2252], ["Sn", 0.875, 0.625, 0.2252], ["Ge", 0.0041, 0.2541, 0.179], ["Ge", 0.2459, 0.9959, 0.179], ["Ge", 0.0041, 0.7541, 0.179], ["Ge", 0.2459, 0.4959, 0.179], ["Ge", 0.5041, 0.2541, 0.179], ["Ge", 0.7459, 0.9959, 0.179], ["Ge", 0.5041, 0.7541, 0.179], ["Ge", 0.7459, 0.4959, 0.179], ["Ge", 0.125, 0.125, 0.1357], ["Ge", 0.375, 0.375, 0.1357], ["Ge", 0.125, 0.625, 0.1357], ["Ge", 0.375, 0.875, 0.1357], ["Ge", 0.625, 0.125, 0.1357], ["Ge", 0.875, 0.375, 0.1357], ["Ge", 0.625, 0.625, 0.1357], ["Ge", 0.875, 0.875, 0.1357], ["Ge", 0.0067, 0.9893, 0.0873], ["Ge", 0.2431, 0.2524, 0.0904], ["Ge", 0.999, 0.4993, 0.0963], ["Ge", 0.2564, 0.7442, 0.0924], ["Ge", 0.4904, 0.0071, 0.0885], ["Ge", 0.7528, 0.2443, 0.0907], ["Ge", 0.5103, 0.4917, 0.0908], ["Ge", 0.7405, 0.7648, 0.0906], ["Ge", 0.1135, 0.3778, 0.0513], ["Sn", 0.3537, 0.1327, 0.0329], ["Ge", 0.1258, 0.8422, 0.0442], ["Sn", 0.3833, 0.618, 0.0424], ["Ge", 0.6327, 0.368, 0.0459], ["Sn", 0.8726, 0.1162, 0.0378], ["Ge", 0.6221, 0.8943, 0.044], ["Sn", 0.8753, 0.6274, 0.0494], ["Ge", 0.9856, 0.2816, 0.9998], ["Ge", 0.2438, 0.9151, 0.9867], ["Ge", 0.0543, 0.667, 0.0033], ["Ge", 0.2111, 0.5133, 0.0059], ["Ge", 0.5133, 0.2616, 0.9949], ["Ge", 0.7064, 0.0335, 0.9872], ["Ge", 0.4959, 0.7794, 0.9997], ["Ge", 0.774, 0.4775, 0.0029], ["Mg", 0.438, 0.4131, 0.5303], ["O", 0.0555, 0.593, 0.7247], ["O", 0.5099, 0.1057, 0.732], ["Zr", 0.9855, 0.4673, 0.7694], ["Zr", 0.929, 0.2958, 0.8677], ["Mg", 0.0186, 0.5313, 0.6213], ["O", 0.0253, 0.8538, 0.7188], ["O", 0.8872, 0.3905, 0.978], ["O", 0.3805, 0.3846, 0.4698], ["O", 0.3235, 0.6568, 0.6464], ["Zr", 0.1264, 0.0737, 0.9214], ["O", 0.1943, 0.2804, 0.5027], ["O", 0.2296, 0.0449, 0.8707], ["O", 0.2493, 0.6264, 0.8894], ["O", 0.8014, 0.0811, 0.5229], ["O", 0.4435, 0.3446, 0.6379], ["Zr", 0.0493, 0.2479, 0.6158], ["O", 0.3939, 0.8887, 0.9845], ["Zr", 0.4327, 0.801, 0.7666], ["O", 0.3324, 0.2541, 0.7211], ["O", 0.6746, 0.7497, 0.6356], ["O", 0.6169, 0.154, 0.4714], ["O", 0.8973, 0.0854, 0.7199], ["Mg", 0.1336, 0.7333, 0.9117], ["O", 0.2444, 0.0709, 0.9847], ["O", 0.7624, 0.5338, 0.8851], ["Mg", 0.1634, 0.5073, 0.8614], ["O", 0.2805, 0.3708, 0.8808], ["O", 0.9894, 0.3934, 0.581], ["Zr", 0.8647, 0.0417, 0.7834], ["O", 0.7056, 0.0346, 0.84], ["Zr", 0.4825, 0.5176, 0.7648], ["O", 0.7896, 0.7134, 0.719], ["O", 0.7808, 0.8757, 0.5667], ["Zr", 0.1385, 0.4455, 0.5471], ["O", 0.8237, 0.4476, 0.737], ["Mg", 0.1758, 0.1317, 0.5352], ["Mg", 0.6078, 0.6383, 0.5311], ["O", 0.1947, 0.2936, 0.585], ["O", 0.04, 0.1273, 0.5731], ["O", 0.8472, 0.06, 0.6136], ["O", 0.4226, 0.8326, 0.8786], ["O", 0.5106, 0.5595, 0.8898], ["Mg", 0.1169, 0.1229, 0.8278], ["Mg", 0.5665, 0.8964, 0.9101], ["Mg", 0.6259, 0.4531, 0.8565], ["O", 0.8941, 0.863, 0.4769], ["O", 0.3881, 0.4021, 0.7984], ["Mg", 0.5755, 0.1998, 0.9097], ["Mg", 0.7441, 0.3442, 0.7771], ["O", 0.2814, 0.8336, 0.4822], ["O", 0.242, 0.2135, 0.7983], ["Zr", 0.7597, 0.9025, 0.6293], ["O", 0.381, 0.6567, 0.801], ["Zr", 0.7146, 0.5932, 0.6165], ["O", 0.2824, 0.7637, 0.5674], ["O", 0.0157, 0.6693, 0.951], ["O", 0.4458, 0.1268, 0.8128], ["O", 0.7946, 0.2162, 0.8979], ["O", 0.0989, 0.5959, 0.5724], ["Mg", 0.9978, 0.2202, 0.7068], ["Mg", 0.926, 0.5668, 0.9084], ["O", 0.4961, 0.0531, 0.8938], ["O", 0.3117, 0.9378, 0.7907], ["Mg", 0.3907, 0.6739, 0.8642], ["O", 0.3133, 0.4861, 0.563], ["Zr", 0.3815, 0.283, 0.8397], ["O", 0.8691, 0.8889, 0.8241], ["O", 0.5132, 0.9464, 0.4951], ["O", 0.0055, 0.8391, 0.565], ["Mg", 0.8201, 0.4283, 0.6781], ["Mg", 0.509, 0.0061, 0.6811], ["O", 0.0245, 0.4343, 0.892], ["Mg", 0.6592, 0.8235, 0.718], ["O", 0.6714, 0.963, 0.6778], ["O", 0.4843, 0.3248, 0.947], ["Zr", 0.9428, 0.711, 0.6934], ["O", 0.1402, 0.623, 0.472], ["O", 0.5579, 0.5488, 0.5827], ["O", 0.7099, 0.5664, 0.9661], ["O", 0.2485, 0.0097, 0.7181], ["O", 0.267, 0.7562, 0.7316], ["O", 0.9791, 0.0096, 0.9103], ["O", 0.7352, 0.1766, 0.7708], ["O", 0.7223, 0.948, 0.7611], ["Zr", 0.1551, 0.8968, 0.7571], ["O", 0.5388, 0.3093, 0.8641], ["Mg", 0.9871, 0.9853, 0.6801], ["Mg", 0.4398, 0.1232, 0.5858], ["Mg", 0.58, 0.3783, 0.6033], ["O", 0.6522, 0.206, 0.6733], ["O", 0.6123, 0.154, 0.9725], ["Mg", 0.6908, 0.8696, 0.8232], ["O", 0.5058, 0.7757, 0.5507], ["O", 0.2455, 0.4463, 0.9586], ["O", 0.0057, 0.6829, 0.8738], ["O", 0.1759, 0.8919, 0.9385], ["O", 0.0544, 0.0189, 0.7838], ["O", 0.5921, 0.0494, 0.5694], ["Mg", 0.7394, 0.5942, 0.7597], ["Zr", 0.3912, 0.9791, 0.852], ["O", 0.8899, 0.3673, 0.8139], ["O", 0.4057, 0.0928, 0.6453], ["O", 0.5666, 0.7654, 0.952], ["O", 0.5367, 0.4066, 0.7232], ["Mg", 0.8642, 0.744, 0.5419], ["O", 0.7933, 0.5881, 0.5589], ["Zr", 0.6648, 0.1849, 0.54], ["O", 0.9075, 0.8514, 0.6523], ["O", 0.5079, 0.2745, 0.556], ["Mg", 0.7176, 0.096, 0.7151], ["O", 0.5697, 0.6793, 0.753], ["O", 0.0874, 0.216, 0.8802], ["Zr", 0.8209, 0.0491, 0.884], ["O", 0.1346, 0.4986, 0.8022], ["O", 0.3181, 0.0383, 0.5505], ["Zr", 0.964, 0.7442, 0.821], ["O", 0.8861, 0.618, 0.7921], ["O", 0.7375, 0.2939, 0.5806], ["Zr", 0.4919, 0.2696, 0.6899], ["Mg", 0.1487, 0.3451, 0.9212], ["Mg", 0.8486, 0.4138, 0.5424], ["O", 0.0527, 0.0252, 0.5031], ["O", 0.6369, 0.4774, 0.7961], ["Mg", 0.2996, 0.3931, 0.6163], ["Mg", 0.6311, 0.8973, 0.5378], ["Mg", 0.3249, 0.8104, 0.6766], ["O", 0.0835, 0.6769, 0.6499], ["O", 0.067, 0.3373, 0.7413], ["O", 0.2068, 0.8919, 0.6393], ["O", 0.9236, 0.1338, 0.8361], ["O", 0.4713, 0.8567, 0.7072], ["O", 0.6725, 0.7838, 0.8769], ["O", 0.0722, 0.2305, 0.9584], ["Zr", 0.3434, 0.113, 0.7572], ["O", 0.6835, 0.4472, 0.645], ["O", 0.5394, 0.5203, 0.496], ["Mg", 0.2363, 0.3615, 0.7596], ["O", 0.9134, 0.2937, 0.6578], ["O", 0.754, 0.3222, 0.4987], ["O", 0.1609, 0.4459, 0.6486], ["Mg", 0.7767, 0.2109, 0.6325], ["O", 0.7194, 0.9835, 0.9351], ["Mg", 0.3853, 0.4531, 0.9207], ["Mg", 0.6005, 0.0704, 0.7903], ["Mg", 0.2196, 0.6315, 0.776], ["Zr", 0.6514, 0.6443, 0.9125], ["Zr", 0.2092, 0.5772, 0.6846], ["Zr", 0.1362, 0.7739, 0.5999], ["Zr", 0.3687, 0.8786, 0.5319], ["Mg", 0.399, 0.6422, 0.5877], ["O", 0.8759, 0.5749, 0.6501], ["O", 0.7098, 0.7524, 0.501], ["O", 0.0887, 0.1309, 0.6626], ["O", 0.3005, 0.5158, 0.7337], ["O", 1.0, 0.4566, 0.5018], ["O", 0.5273, 0.9009, 0.8044], ["Mg", 0.2433, 0.0518, 0.6589], ["O", 0.1214, 0.7639, 0.7982], ["Zr", 0.9196, 0.0053, 0.556]]}, "structure_after_r2scan": {"lattice_angstrom": [[11.592, 0.0, 0.0], [0.0, 11.592, 0.0], [0.0, 0.0, 32.378]], "sites_fractional": [["Ge", 0.9954, 0.9732, 0.457], ["Ge", 0.26, 0.2921, 0.4532], ["Ge", 0.0342, 0.523, 0.4526], ["Ge", 0.2232, 0.739, 0.4459], ["Ge", 0.5349, 0.0294, 0.4506], ["Ge", 0.7281, 0.2551, 0.4508], ["Ge", 0.4889, 0.4802, 0.4461], ["Ge", 0.7704, 0.7883, 0.4518], ["Ge", 0.1333, 0.3915, 0.4033], ["Sn", 0.3626, 0.1244, 0.411], ["Ge", 0.1127, 0.8708, 0.4032], ["Sn", 0.3811, 0.6356, 0.4041], ["Ge", 0.6189, 0.371, 0.4011], ["Sn", 0.885, 0.1308, 0.4124], ["Ge", 0.6413, 0.8976, 0.4038], ["Sn", 0.8686, 0.6229, 0.4094], ["Ge", 0.0088, 0.2583, 0.3607], ["Ge", 0.2424, 0.9932, 0.3598], ["Ge", 0.9953, 0.7478, 0.3582], ["Ge", 0.2544, 0.5046, 0.3565], ["Ge", 0.4945, 0.2458, 0.3587], ["Ge", 0.7614, 0.0106, 0.3576], ["Ge", 0.5148, 0.7648, 0.3594], ["Ge", 0.745, 0.4953, 0.3587], ["Ge", 0.125, 0.125, 0.3148], ["Ge", 0.375, 0.375, 0.3148], ["Ge", 0.125, 0.625, 0.3148], ["Ge", 0.375, 0.875, 0.3148], ["Ge", 0.625, 0.125, 0.3148], ["Ge", 0.875, 0.375, 0.3148], ["Ge", 0.625, 0.625, 0.3148], ["Ge", 0.875, 0.875, 0.3148], ["Ge", 0.0041, 0.9959, 0.2715], ["Ge", 0.2459, 0.2541, 0.2715], ["Ge", 0.0041, 0.4959, 0.2715], ["Ge", 0.2459, 0.7541, 0.2715], ["Ge", 0.5041, 0.9959, 0.2715], ["Ge", 0.7459, 0.2541, 0.2715], ["Ge", 0.5041, 0.4959, 0.2715], ["Ge", 0.7459, 0.7541, 0.2715], ["Ge", 0.125, 0.375, 0.2252], ["Sn", 0.375, 0.125, 0.2252], ["Ge", 0.125, 0.875, 0.2252], ["Sn", 0.375, 0.625, 0.2252], ["Ge", 0.625, 0.375, 0.2252], ["Sn", 0.875, 0.125, 0.2252], ["Ge", 0.625, 0.875, 0.2252], ["Sn", 0.875, 0.625, 0.2252], ["Ge", 0.0041, 0.2541, 0.179], ["Ge", 0.2459, 0.9959, 0.179], ["Ge", 0.0041, 0.7541, 0.179], ["Ge", 0.2459, 0.4959, 0.179], ["Ge", 0.5041, 0.2541, 0.179], ["Ge", 0.7459, 0.9959, 0.179], ["Ge", 0.5041, 0.7541, 0.179], ["Ge", 0.7459, 0.4959, 0.179], ["Ge", 0.125, 0.125, 0.1357], ["Ge", 0.375, 0.375, 0.1357], ["Ge", 0.125, 0.625, 0.1357], ["Ge", 0.375, 0.875, 0.1357], ["Ge", 0.625, 0.125, 0.1357], ["Ge", 0.875, 0.375, 0.1357], ["Ge", 0.625, 0.625, 0.1357], ["Ge", 0.875, 0.875, 0.1357], ["Ge", 0.0055, 0.988, 0.0876], ["Ge", 0.2419, 0.2525, 0.091], ["Ge", 0.9969, 0.5006, 0.0966], ["Ge", 0.2563, 0.7434, 0.0928], ["Ge", 0.4899, 0.0063, 0.0888], ["Ge", 0.7524, 0.2429, 0.0911], ["Ge", 0.5098, 0.4921, 0.0912], ["Ge", 0.7413, 0.7648, 0.0912], ["Ge", 0.1116, 0.3778, 0.0524], ["Sn", 0.3544, 0.1339, 0.0336], ["Ge", 0.1231, 0.8406, 0.0458], ["Sn", 0.3805, 0.6143, 0.0421], ["Ge", 0.6301, 0.365, 0.0471], ["Sn", 0.8717, 0.1151, 0.0375], ["Ge", 0.6207, 0.8917, 0.0448], ["Sn", 0.8709, 0.6259, 0.0493], ["Ge", 0.9853, 0.2804, 0.0009], ["Ge", 0.2421, 0.9133, 0.9895], ["Ge", 0.0488, 0.6672, 0.0041], ["Ge", 0.2057, 0.5124, 0.0065], ["Ge", 0.5118, 0.2604, 0.9951], ["Ge", 0.703, 0.0305, 0.9883], ["Ge", 0.4932, 0.7776, 0.0018], ["Ge", 0.7707, 0.4743, 0.0044], ["Mg", 0.4424, 0.4088, 0.53], ["O", 0.0498, 0.5867, 0.7242], ["O", 0.5091, 0.0997, 0.733], ["Zr", 0.9815, 0.4627, 0.7698], ["Zr", 0.9256, 0.2861, 0.8678], ["Mg", 0.0137, 0.527, 0.6197], ["O", 0.0218, 0.8548, 0.7147], ["O", 0.8853, 0.3884, 0.9803], ["O", 0.3831, 0.3803, 0.4692], ["O", 0.32, 0.6404, 0.6463], ["Zr", 0.1216, 0.067, 0.9223], ["O", 0.1952, 0.279, 0.502], ["O", 0.2231, 0.0332, 0.8715], ["O", 0.2569, 0.6104, 0.8942], ["O", 0.804, 0.0766, 0.5254], ["O", 0.4419, 0.3373, 0.6374], ["Zr", 0.0524, 0.248, 0.6174], ["O", 0.3931, 0.8907, 0.9887], ["Zr", 0.4272, 0.7961, 0.7672], ["O", 0.3318, 0.2492, 0.7225], ["O", 0.6649, 0.7447, 0.6349], ["O", 0.6186, 0.1522, 0.4716], ["O", 0.8903, 0.082, 0.7197], ["Mg", 0.1407, 0.7258, 0.9142], ["O", 0.2411, 0.0687, 0.9877], ["O", 0.7593, 0.5325, 0.886], ["Mg", 0.1451, 0.5163, 0.8628], ["O", 0.2781, 0.3604, 0.8822], ["O", 0.9897, 0.3886, 0.5799], ["Zr", 0.8626, 0.035, 0.7829], ["O", 0.6968, 0.026, 0.8431], ["Zr", 0.4789, 0.5119, 0.7648], ["O", 0.7878, 0.7066, 0.7198], ["O", 0.7831, 0.872, 0.5667], ["Zr", 0.1391, 0.4387, 0.5463], ["O", 0.8203, 0.4424, 0.7377], ["Mg", 0.179, 0.1326, 0.5372], ["Mg", 0.6095, 0.6359, 0.5302], ["O", 0.1966, 0.2876, 0.5839], ["O", 0.0411, 0.1247, 0.5749], ["O", 0.8542, 0.0506, 0.6183], ["O", 0.4147, 0.8262, 0.8796], ["O", 0.5082, 0.5559, 0.8895], ["Mg", 0.1146, 0.113, 0.8281], ["Mg", 0.5607, 0.8916, 0.9111], ["Mg", 0.6222, 0.448, 0.857], ["O", 0.8955, 0.8612, 0.4748], ["O", 0.3846, 0.3986, 0.7993], ["Mg", 0.5708, 0.1931, 0.9096], ["Mg", 0.7413, 0.3378, 0.778], ["O", 0.2843, 0.832, 0.4824], ["O", 0.2389, 0.2071, 0.7993], ["Zr", 0.7474, 0.898, 0.6284], ["O", 0.374, 0.6532, 0.8012], ["Zr", 0.7111, 0.5894, 0.6162], ["O", 0.2878, 0.7577, 0.5673], ["O", 0.0139, 0.6665, 0.9514], ["O", 0.4419, 0.1208, 0.8142], ["O", 0.7949, 0.2068, 0.8987], ["O", 0.1024, 0.5902, 0.5722], ["Mg", 0.9959, 0.2144, 0.7075], ["Mg", 0.9232, 0.5603, 0.9089], ["O", 0.4879, 0.0469, 0.8955], ["O", 0.3064, 0.9325, 0.7907], ["Mg", 0.3889, 0.6679, 0.8637], ["O", 0.3141, 0.4795, 0.5621], ["Zr", 0.3782, 0.2789, 0.8405], ["O", 0.8685, 0.8834, 0.828], ["O", 0.5164, 0.9483, 0.4955], ["O", 0.0082, 0.8342, 0.5653], ["Mg", 0.8168, 0.4249, 0.6784], ["Mg", 0.5029, 0.9978, 0.6828], ["O", 0.0181, 0.4251, 0.8933], ["Mg", 0.6575, 0.817, 0.719], ["O", 0.6668, 0.9587, 0.6791], ["O", 0.4812, 0.3252, 0.948], ["Zr", 0.9384, 0.7078, 0.6922], ["O", 0.1405, 0.6261, 0.4708], ["O", 0.5565, 0.5428, 0.5813], ["O", 0.7075, 0.5628, 0.9675], ["O", 0.2482, 0.0071, 0.7183], ["O", 0.2628, 0.7511, 0.7311], ["O", 0.9763, 0.9986, 0.9126], ["O", 0.7325, 0.169, 0.7728], ["O", 0.7224, 0.9377, 0.7635], ["Zr", 0.1501, 0.8929, 0.7539], ["O", 0.5371, 0.3027, 0.8643], ["Mg", 0.9679, 0.9856, 0.6752], ["Mg", 0.442, 0.1182, 0.5874], ["Mg", 0.5805, 0.3717, 0.6038], ["O", 0.6513, 0.2048, 0.6738], ["O", 0.6107, 0.1515, 0.9736], ["Mg", 0.6871, 0.8627, 0.8243], ["O", 0.5117, 0.7753, 0.5494], ["O", 0.2363, 0.4412, 0.9601], ["O", 0.0223, 0.6641, 0.8729], ["O", 0.177, 0.8851, 0.9413], ["O", 0.0499, 0.0129, 0.7829], ["O", 0.5979, 0.0442, 0.5724], ["Mg", 0.7363, 0.5886, 0.7608], ["Zr", 0.3852, 0.9726, 0.8525], ["O", 0.8869, 0.3613, 0.8145], ["O", 0.4041, 0.0886, 0.6467], ["O", 0.5584, 0.7601, 0.9535], ["O", 0.5305, 0.4022, 0.7228], ["Mg", 0.865, 0.7401, 0.5418], ["O", 0.7933, 0.5844, 0.5589], ["Zr", 0.6665, 0.1802, 0.5406], ["O", 0.8931, 0.8408, 0.6511], ["O", 0.5101, 0.2688, 0.5561], ["Mg", 0.7099, 0.0936, 0.716], ["O", 0.5653, 0.6736, 0.7543], ["O", 0.0837, 0.2059, 0.8811], ["Zr", 0.819, 0.0382, 0.8842], ["O", 0.1271, 0.4994, 0.8034], ["O", 0.3212, 0.0344, 0.5518], ["Zr", 0.9632, 0.7379, 0.8228], ["O", 0.882, 0.6149, 0.7938], ["O", 0.7385, 0.2868, 0.5817], ["Zr", 0.4885, 0.2634, 0.6899], ["Mg", 0.1454, 0.3376, 0.921], ["Mg", 0.8489, 0.4114, 0.5419], ["O", 0.0522, 0.0218, 0.504], ["O", 0.6325, 0.4713, 0.7966], ["Mg", 0.2994, 0.3887, 0.6156], ["Mg", 0.6359, 0.8958, 0.5366], ["Mg", 0.3263, 0.7948, 0.6758], ["O", 0.0814, 0.6698, 0.6493], ["O", 0.0639, 0.3318, 0.7426], ["O", 0.2117, 0.8802, 0.639], ["O", 0.9198, 0.1239, 0.8367], ["O", 0.4684, 0.8477, 0.7077], ["O", 0.6682, 0.7803, 0.8789], ["O", 0.0691, 0.2255, 0.9596], ["Zr", 0.3416, 0.1078, 0.7582], ["O", 0.6795, 0.4457, 0.6453], ["O", 0.5404, 0.5179, 0.4951], ["Mg", 0.2335, 0.3548, 0.7605], ["O", 0.9137, 0.2915, 0.6581], ["O", 0.7538, 0.319, 0.4992], ["O", 0.1541, 0.4329, 0.648], ["Mg", 0.7788, 0.2032, 0.6337], ["O", 0.7161, 0.9784, 0.9371], ["Mg", 0.3692, 0.4628, 0.9193], ["Mg", 0.5974, 0.0649, 0.7929], ["Mg", 0.2137, 0.6275, 0.775], ["Zr", 0.6465, 0.6398, 0.9135], ["Zr", 0.2012, 0.5654, 0.6844], ["Zr", 0.1391, 0.7645, 0.5989], ["Zr", 0.3725, 0.8752, 0.5322], ["Mg", 0.3969, 0.6308, 0.5873], ["O", 0.8725, 0.5714, 0.6495], ["O", 0.7139, 0.7499, 0.5004], ["O", 0.0874, 0.1268, 0.6627], ["O", 0.2923, 0.5097, 0.734], ["O", 0.0041, 0.4562, 0.5006], ["O", 0.5223, 0.894, 0.8058], ["Mg", 0.2408, 0.0416, 0.6588], ["O", 0.1132, 0.761, 0.7958], ["Zr", 0.9245, 0.0012, 0.5579]]}, "definitions": "The barrier for holes is the channel's valence edge less the insulator's, and that for electrons is the insulator's conduction edge less the channel's. By our own rule, the glass's valence edge passes over one filled level for every 20 anions, which in oxides usually puts it 0.2 to 0.7 eV under the highest, and with nitrogen can put it further. Its conduction edge passes over up to as many empty levels that are spread over fewer than ten atoms.", "notes_on_the_results": {"caveats": ["The channel has next to no gap in this calculation, and any that the real one has would lower the barrier for electrons."]}, "run_times": ["r²SCAN and HSE06 on the channel's crystal in our DFT code (8 atoms): 55 s on 16 vCPUs (Intel Xeon).", "melt, quench and vibrations of the glass with PET-MAD, 6 runs (113 atoms): 1,947 to 2,046 s each on 4 vCPUs (AMD EPYC).", "r²SCAN relaxation of the glass in our DFT code, 6 runs (113 atoms): 136 to 338 s each on 16 vCPUs (AMD EPYC, Intel Xeon).", "levels of the glass in our DFT code, once with HSE06 and twice with dielectric-dependent PBE0, 6 runs (113 atoms): 216 to 600 s each on 16 vCPUs (AMD EPYC, Intel Xeon).", "melt and quench of the insulator on the channel with PET-MAD, 10 runs (248 atoms): 419 to 1,731 s each on 16 vCPUs (AMD EPYC, Intel Xeon).", "r²SCAN relaxation of the stack in our DFT code, 10 runs (248 atoms): 406 to 639 s each on 16 vCPUs (Intel Xeon)."]}